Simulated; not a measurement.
{"formula": "Ru2TiSn", "space_group": "Fm-3m", "property": "relaxed structure and ground state", "method": {"name": "r²SCAN+rVV10", "program": "dft", "spin_orbit_shift_from": {"band gap": "r²SCAN+rVV10+SOC", "formation energy": "r²SCAN+rVV10+SOC"}, "in_general": "The crystal is relaxed with density functional theory in a plane-wave PAW code, using r²SCAN+rVV10, with spin. That is r²SCAN, a meta-GGA functional, with the nonlocal rVV10 term for dispersion forces. DFT starts from a learned potential's guess (PET-MAD or PET-OMat) where that lies near the starting structure, and from the starting structure too where the guess goes far. A few collinear magnetic orders are tried wherever a moment survives, and the relaxation keeps the starting symmetry unless such an order lowers it. All this is at 0 K, for perfectly ordered crystals, without zero-point energy, spin–orbit coupling or a Hubbard U."}, "values": {"volume_Å3_per_atom": 15.14, "density_g_per_cm3": 10.11, "formation_energy_eV_per_atom": -0.672, "cohesive_energy_eV_per_atom": 6.11, "band_gap_eV": 0.15, "least_direct_gap_eV": 0.23, "formation_energy_with_spin_orbit_eV_per_atom": -0.668, "band_gap_with_spin_orbit_eV": 0.14, "magnetic_order": "none"}, "structure": {"cell": {"a": 6.234}, "sites": [["Ru", "8c", 0.25, 0.25, 0.25], ["Ti", "4a", 0, 0, 0], ["Sn", "4b", 0.5, 0.5, 0.5]], "relaxed_in": "r²SCAN+rVV10", "starting_structure": "a calculated one from the Materials Cloud three-dimensional crystals database, as copied in the data set Massive Atomic Diversity", "before_relaxation": {"space_group": "Fm-3m", "cell": {"a": 6.216}, "sites": [["Ru", "8c", 0.25, 0.25, 0.25], ["Ti", "4a", 0, 0, 0], ["Sn", "4b", 0.5, 0.5, 0.5]]}}, "notes_on_the_results": {"notes": ["Relaxed Ru₂TiSn: space group Fm-3m, 4 atoms in the primitive cell, 15.14 Å³ per atom, 10.11 g/cm³", "Neighbours: Ru has 4 Sn at 2.70 Å, 4 Ti at 2.70 Å and 6 Ru at 3.12 Å. Ti has 8 Ru at 2.70 Å and 6 Sn at 3.12 Å. Sn has 8 Ru at 2.70 Å and 6 Ti at 3.12 Å.", "Formation energy: −0.672 eV per atom, from hcp Ru (space group P6_3/mmc), ω-Ti (space group P6/mmm, lower in r²SCAN+rVV10 than its usual form) and grey Sn (space group Fd-3m).", "Magnetism: no moments survive from a start with parallel spins.", "Band gap (r²SCAN+rVV10): 0.15 eV, indirect, from Γ to X. The least direct gap is 0.23 eV, at Γ.", "Band gap in r²SCAN+rVV10, with spin–orbit coupling: 0.14 eV, against 0.15 eV without it. With it the least direct gap is 0.23 eV. That change is small, as is the mean one in the direct gaps, so these bands are taken not to be inverted by it.", "In r²SCAN+rVV10 the coupling raises the formation energy by 0.004 eV per atom, to −0.668."]}, "run_times": {"this_calculation": ["r²SCAN+rVV10 single point, 6 runs (4 atoms): from 3 s (6×6×6 k-mesh, light settings) to 6 s (864 k-points) on 4 vCPUs (Intel Xeon), summing to 29 s.", "r²SCAN+rVV10 relaxation (4 atoms, 7×7×7 k-mesh, 5 steps): 6 s on 4 vCPUs (Intel Xeon).", "r²SCAN+rVV10 single point with band energies, 4 runs (4 atoms, 7×7×7 k-mesh): from 4 s (bands at 6 k-points) to 5 s (bands at 73 k-points) on 4 vCPUs (Intel Xeon), summing to 17 s.", "r²SCAN+rVV10+SOC single point with band energies (4 atoms, 6×6×6 k-mesh, bands at 7 k-points): 9 s on 4 vCPUs (Intel Xeon).", "r²SCAN+rVV10+SOC single point with band energies (4 atoms, 6×6×6 k-mesh, with a search for the band edges over many further k-points): 4 s on 16 vCPUs (AMD EPYC).", "Together these used 5.1 vCPU-minutes."]}}